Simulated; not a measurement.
{"formula": "Ba4ZnN", "space_group": "I4_1/a", "property": "relaxed structure and formation energy", "method": {"name": "r²SCAN", "program": "dft", "known_error": "On alloys and other crystals with few anions or none in our tests, it missed measured formation enthalpies by 0.05 eV per atom and volumes by 1.5% on average. Its competing phases and elements may have used any of our builds. Put on one zero, their energies agreed within 0.13 meV per atom in nine of ten, but about one magnetic run in fifty ended in another state."}, "notes": ["A learned potential took the relaxation's first steps, and DFT finished it. No distortion of lower symmetry was looked for, except any that an order of spins or orbitals brings, so the crystal may be unstable against one.", "The hull is built from a list of measured and predicted phases of these elements, in the same method. Most of those were relaxed by a learned potential and then loosely by DFT, which in a few left the potential's cell as it was.", "The formation energy is relative to bcc Ba, hcp Zn and N₂ molecules.", "Our list of phases has no other structure of this formula, so none was compared.", "r²SCAN can give a metal moments that are too large, or that the real one lacks, and can choose the wrong order."], "caution": "Some of these results are doubtful; see the notes after them.", "structure": {"origin_choice": 2, "cell": {"a": 7.593, "c": 17.677}, "sites": [["Ba", "16f", 0.1511, 0.0087, 0.6992], ["Zn", "4a", 0, 0.25, 0.125], ["N", "4b", 0, 0.25, 0.625]], "relaxed_in": "r²SCAN", "before_relaxation": {"source": "a calculated one from the Alexandria database", "space_group": "I4_1/a", "origin_choice": 2, "cell": {"a": 7.727, "c": 17.638}, "sites": [["Ba", "16f", 0.1527, 0.0082, 0.6986], ["Zn", "4a", 0, 0.25, 0.125], ["N", "4b", 0, 0.25, 0.625]]}}, "values": {"formation_energy_eV_per_atom": -0.305, "energy_above_hull_meV_per_atom": 65, "cohesive_energy_eV_per_atom": 2.71, "band_gap_eV": 0.0, "states_at_fermi_level_per_eV_per_atom": 0.2, "unenhanced_sommerfeld_coefficient_mJ_per_K2_per_mol_of_atoms": 0.48, "density_g_per_cm3": 4.1, "volume_Å3_per_atom": 42.46, "magnetic_order": "ferromagnetic", "kind_of_order_is_decided_in_this_method": false, "net_moment_μB_per_formula_unit": 1.0, "dimensions_of_bonding": 3, "is_polar": false, "nearest_neighbours_Å": {"Ba–N": 2.53, "Ba–Zn": 3.55}, "neighbours": {"Ba": "1 N at 2.53 Å and 2 Zn at 3.55 and 3.85 Å", "Zn": "8 Ba (4 at 3.55 and 4 at 3.85 Å) [triangular dodecahedron]", "N": "4 Ba at 2.53 Å [NBa₄ tetrahedron, angles 106 to 117°]"}, "lowest_mixture_of_other_formulas": [{"formula": "Ba2N", "space_group": "R-3m", "share_of_atoms": 0.5, "formation_energy_eV_per_atom": -0.59, "structure_is_from": "the Materials Project"}, {"formula": "Ba2Zn", "space_group": "I4/mmm", "share_of_atoms": 0.5, "formation_energy_eV_per_atom": -0.149, "structure_is_from": "the Materials Project"}], "energy_above_that_mixture_meV_per_atom": 65}, "notes_on_the_results": {"notes": ["The states at the Fermi level are averaged over about 0.1 eV. Its bands overlap so little that this average may be what gives it most of them, so they and the Sommerfeld coefficient are only rough.", "The magnetic order is undecided, since a rougher run with opposed spins, which are slight within the atomic spheres, ended near or below parallel spins and wasn't followed up.", "It has no gap, as the valence and conduction bands overlap, by at least 0.11 eV."]}, "run_times": {"relaxation_and_ground_state": ["The learned potential PET-MAD, first guess at the structure, which DFT may not use (12 atoms): 15 s on 4 vCPUs (Intel Xeon).", "r²SCAN single point, 2 runs (12 atoms): 6 s (75 k-points, light settings) and 25 s (3×3×3 k-mesh, spin-polarised) on 4 vCPUs (AMD EPYC).", "r²SCAN single point, 7 runs (12 atoms, 75 k-points, spin-polarised, light settings): 9 to 42 s each on 16 vCPUs, summing to 3.1 min.", "r²SCAN relaxation, 6 runs (12 atoms): from 8 s (75 k-points, 5 steps) to 88 s (75 k-points, spin-polarised, 6 steps) on 16 vCPUs, summing to 3.6 min.", "r²SCAN single point with band energies, 3 runs (12 atoms, 200 k-points, spin-polarised): from 22 s (bands at 12 k-points) to 45 s (bands at 80 k-points) on 16 vCPUs (AMD EPYC), summing to 93 s.", "Together these used 2.3 vCPU-hours."]}}